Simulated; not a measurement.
{"formula": "TiIrZn", "space_group": "Cmcm", "property": "electric field gradients and quadrupole couplings", "method": {"name": "r²SCAN", "program": "dft", "known_error": "These runs use's own PAW data, which differ from the ground state's."}, "notes": ["The gradients are for atoms at rest. Vzz is the tensor's principal value of largest size. A coupling is the size of eQVzz/h, for the isotope's tabulated quadrupole moment Q (Stone, IAEA, INDC(NDS)-0833, 2021).", "Spin–orbit coupling is left out, which can move the gradients at and beside Ir. In our tests it moved some heavy elements' by next to nothing, and Bi's in Bi₂Se₃ by over half."], "caution": "Some of these results are doubtful; see the notes after them.", "structure": {"cell": {"a": 4.174, "b": 8.669, "c": 5.001}, "sites": [["Ti", "4c", 0, 0.2841, 0.25], ["Ir", "4c", 0, 0.6058, 0.25], ["Zn", "4a", 0, 0, 0]], "relaxed_in": "r²SCAN", "starting_structure": "a calculated one from the Alexandria database"}, "values": {"sites": {"Ti": {"Vzz_1e21_V_per_m2": 3.0, "asymmetry": 0.54, "isotope": "49Ti", "quadrupole_coupling_size_MHz": 17.9, "highest_NQR_line_MHz": 3.72}, "Ir": {"Vzz_1e21_V_per_m2": 5.14, "asymmetry": 0.22, "Vzz_axis": "along b (towards a neighbouring Ti)", "isotope": "191Ir", "quadrupole_coupling_size_MHz": 101, "highest_NQR_line_MHz": 51.1}, "Zn": {"Vzz_1e21_V_per_m2": 10.4, "asymmetry": 0.15, "isotope": "67Zn", "quadrupole_coupling_size_MHz": 30.6, "highest_NQR_line_MHz": 9.13}}}, "ground_state": {"method": "r²SCAN", "program": "dft", "energy_above_hull_meV_per_atom": 14, "magnetic_order": "none"}, "notes_on_the_results": {"notes": ["By Löwdin's projections in the DFT code, Ir's d orbitals hold 8.21 electrons, and dxy + dx²−y² − (dxz + dyz)/2 − dz² is −0.04, with z along the axis of Vzz. These counts move charge from anions to cations, so they compare only between sites with like neighbours, and to about 0.03 electron. A positive imbalance makes Vzz more positive, but uneven p orbitals, which aren't counted, often outweigh it.", "The gradient at Ir is less sure than the known error says.", "At Ti and Zn, a coarser mesh of k-points may change the gradient by up to a quarter, or by 0.04 × 10²¹ V/m² where it is small.", "The remaining notes are on the crystal's structure and ground state.", "The crystal lies 14 meV per atom above another structure of this formula, one from OQMD in space group P-3m1."]}, "run_times": {"this_property": ["r²SCAN single point with electric field gradients (6 atoms, 4,480 k-points): 1.7 min on 4 vCPUs (Intel Xeon).", "r²SCAN single point with electric field gradients on a coarser k-mesh as a check (6 atoms, 2,160 k-points): 27 s on 4 vCPUs (Intel Xeon).", "r²SCAN single point (6 atoms, 960 k-points): 18 s on 4 vCPUs (Intel Xeon).", "Together these used 9.9 vCPU-minutes."]}}